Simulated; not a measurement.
{"formula": "TiVS3", "space_group": "R-3", "property": "magnetocrystalline anisotropy and orbital moments", "method": {"name": "r²SCAN with spin–orbit coupling, in the projected form, by second variation", "program": "dft", "known_error": "Our tests hardly cover such a crystal, and so don't give its error. r²SCAN has no unique form for spins that can tilt. On 60 random magnets with small cells, in the DFT code but with older PAW data and coarser k-meshes, the spin–orbit part in its multicollinear form, which we trust less, differed from the projected form's by a median of 21%, and had the other sign for 6. In the projected form, second variation came within 10% of self-consistent runs for 56 of the 58 of those that had both."}, "notes": ["The anisotropy is for 0 K, and includes the dipolar energy. We haven't tested the orbital moments against measurements.", "The remaining notes are on the crystal's structure and ground state.", "r²SCAN can choose the wrong magnetic order, or give one to a crystal that really has none."], "caution": "Some of these results are doubtful; see the notes after them.", "values": {"anisotropy_constant_MJ_per_m3": 0.051, "anisotropy_energy_meV_per_magnetic_atom": 0.028, "easy_axis": "c", "direction_is_clear_of_the_known_error": false, "orbital_moments_μB": {"spins along c": {"V": -0.026}, "spins along [1 0.03 0]": {"V": -0.023}}}, "structure": {"cell": {"a": 6.048, "c": 16.766}, "sites": [["Ti", "6c", 0, 0, 0.1651], ["V", "6c", 0, 0, 0.3384], ["S", "18f", 0.0039, 0.327, 0.7503]], "relaxed_in": "r²SCAN", "starting_structure": "a calculated one from the Alexandria database"}, "ground_state": {"method": "r²SCAN", "program": "dft", "energy_above_hull_meV_per_atom": 39, "magnetic_order": "antiferromagnetic"}, "notes_on_the_results": {"notes": ["In the calculated order, spins are opposed in all of the V–V pairs at 3.50 Å. The real crystal's pattern can be another.", "These values may be far off, even in sign, since it is an insulator whose V has 2 of one spin's d orbitals, and none of the other's, over 80% full.", "Spin–orbit coupling is added to the collinear state by second variation. In r²SCAN the spin moments within atomic spheres are Ti ±0.08, V ±1.96 μB. Without spin–orbit coupling, and on a rough k-mesh, the gap is about 0.3 eV.", "The easiest direction comes out as c. Spins along [1 0.03 0] cost 0.0284 meV per magnetic atom more, and along [0.48 1 0], the hardest, 0.0285. The barrier between the first two is K = 0.051 MJ/m³. K is less than semilocal functionals usually miss by in an insulator, so which direction is easier isn't settled.", "In meV per magnetic atom, the energy along [1 0.03 0] less that along c is made of +0.0152 from spin–orbit coupling in second variation and +0.0133 from the dipolar fields between the atoms (without a sample's shape). Half the change in each element's spin–orbit energy is Ti +0.0092, V +0.0035, S +0.0026. That splits what two elements cause together equally between them, and would add up to the first part if second order were exact.", "Orbital moments are means over a site's atoms, projected on orthogonalised (Löwdin) atomic orbitals, in second variation, and positive where parallel to the atom's spin.", "The dipolar part is summed over the spin density of the run without spin–orbit coupling. It leaves out each atom's field on itself, taking an atom to be all the points that lie nearest to it. With touching spheres as the atoms, it would be +0.0124 meV per magnetic atom, in place of +0.0133.", "In its projected form, r²SCAN sees the spin density only along the direction that is being tested, so a tilt of the spins away from that direction has no exchange field.", "The finest k-mesh has 480 points, with a smearing of 0.05 eV. The directions are compared by their free energies at that smearing. The PAW data and the cutoff, of 429 eV, are the defaults of the DFT code.", "The remaining notes are on the crystal's structure and ground state.", "The crystal's relaxation began in space group P-1 with 10 atoms in the primitive cell, and ended within 0.03 Å of the higher symmetry of space group R-3.", "Calculated moments can open a gap as narrow as this crystal's in one that is really a metal, as r²SCAN's do in TaSe₂, though a real gap may also be wider."]}, "run_times": {"this_property": ["r²SCAN single point (20 atoms, 60 k-points, spin-polarised): 28 s on 8 vCPUs (Intel Xeon).", "NumPy and SciPy, dipolar sum over the spin density: 11 s on 8 vCPUs (Intel Xeon).", "r²SCAN single point with force-theorem magnetic anisotropy, continued from the converged state, 2 runs (20 atoms, 60 k-points, spin-polarised): 2.6 min and 9.6 min (480-point k-mesh for the non-self-consistent bands) on 8 vCPUs (Intel Xeon).", "Together these used 1.7 vCPU-hours."]}}